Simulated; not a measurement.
{"kind": "a ferroelectric domain wall's energy and its barrier to moving", "material": "ZrO₂", "phase": "the polar orthorhombic phase (Pca2₁), with its long axis a, its polar and spacer layers of oxygen stacked along b, and its polar axis c. Its non-polar parent is taken as the cubic fluorite", "condition": "a bulk crystal strained across its polar axis, by 0% along a and −3% along b, with c relaxed, as in a film", "wall": "180° wall on (010), with the tetragonal pattern kept and the polar layers shifted by half a cell", "domains": "B is A under the operation (a,−b,−c) about a cation's site of the cubic fluorite. The tetragonal pattern is the oxygen columns' alternating shift along a.", "route": "As the wall moves, each oxygen stays within its own tetrahedron of cations.", "method": "Plane-wave PAW DFT at 0 K, with no applied field and no zero-point energy, in our DFT code, whose builds are named with the runs below. The main method is r²SCAN+rVV10, on whose forces the structures were relaxed. The periodic cell has 132 sites and two walls, and is 54 Å long. Its first two vectors are the single domain's, and its third was free, under that domain's own stress, so that the energies are enthalpies. The two domains were joined at a plane and relaxed, from 1 start. The learned potential PET-MAD then relaxed 15 shaken or shifted copies of one wall, and found no other low form that passed our tests. The step is a climbing elastic band of 7 images, on which one wall moves by 4.91 Å to its next like place, everywhere at once. PET-MAD relaxed 6 starting paths, and DFT 1 of them, with steps that the potential proposed. For those starts and steps, a rough term for long-range electric fields was added to the potential. All that was done again in r²SCAN and PBEsol, each from its own relaxed crystal. The values in LDA and HSE06 are single points on the main method's structures, stretched to each one's own lattice, which tend to agree better than separate relaxations would. Our DFT code's energies are on a 4×4×1 k-mesh through Γ, where the relaxations had it shifted, at a cutoff of 540 eV (510 in HSE06). Its search for lower electronic states was on for each of those points, which were closed shells, without spin. A real wall moves far more easily, by small nuclei and with the help of heat.", "numerical_checks": "In a few early wurtzites and PbTiO₃, VASP's wall energies and barriers on the same structures lay within 3% of these. In 19 walls a search three times as wide changed no energy by over 0.1%, and lowered no barrier by over 3.4 mJ/m² (7%). In short cells of 17 wurtzites and PbTiO₃ the RPA's wall energies lay 3 to 14% over r²SCAN's, and its barriers within 9%. In AgI, CuI and CuBr its energies were 25 to 290% higher, and its barriers up to 41%. In nine fluorites its energies lay within 3%, but for the Pbca wall's, which were about 10 mJ/m² (35 to 71%) lower, and its barriers were up to 54% higher. In longer cells GaN's values moved by under 1%, and the energy and barrier of PbTiO₃'s 90° wall by 1.5 and 11%.", "series": ["The 180° wall on (010), with the tetragonal pattern kept and the polar layers shifted by half a cell, moving so that each oxygen stays within its own tetrahedron of cations, in bulk ZrO₂ that is strained across its polar axis, changing the strain along b"], "lab_check": "No measured wall energy, barrier or binding energy was found for HfO₂ or ZrO₂, so these values are unchecked. Of the first twelve 180° walls calculated in Hf₀.₅Zr₀.₅O₂, the main method's lowest is the one that is locally Pbca, which is the one that has been imaged (PMC8814215). That is a weak test, since earlier calculations agree. A preprint's line scans find more La at two of HfO₂'s walls than in the domains (arXiv:2603.15041), and our mark, set beforehand, was that La paired with a vacancy binds by over 0.05 eV at more than half of the walls. It does so at four of the six that were calculated, one of them by only 0.07 eV, and the other two give no binding, since the vacancy hops. That too is weak, as it tests only a sign, and our rule for telling a hop was settled after those runs.", "wall_energy_mJ_per_m2": {"r²SCAN+rVV10": 368.2, "r²SCAN": 342.8, "PBEsol": 346.9, "LDA": 364.8, "HSE06": 328.1}, "barrier_to_one_step_mJ_per_m2": {"r²SCAN+rVV10": 69.8, "r²SCAN": 70.7, "PBEsol": 69.7, "LDA": 56.5, "HSE06": 72.1}, "agreement": "The methods agree on the sign of the wall's energy, and span 11% of the largest value. The methods agree on the sign of the barrier, and span 22% of the largest value.", "frame": "The wall lies in the xy plane, with the domain A above it and B below, and a step moves it upwards, so that B grows. From the non-polar parent, A's cations are shifted against its anions towards +x, and B's towards −x, and at a 90° wall both towards +z as well. A row is a line of atoms along x.", "in_r²SCAN+rVV10": {"single_domain": {"lattice_Å": {"a": 5.271, "b": 4.909, "c": 5.136}, "tensile_stress_GPa": {"a": -3.7, "b": -10.0, "c": 0.0}, "change_of_polarisation_as_the_wall_passes_by_Berry_phases_µC_per_cm2": 120.8}, "expansion_across_the_wall_pm": 13, "offset_of_A's_cation_lattice_from_B's_along_x_and_y_pm": [0, 0], "rows_across_the_wall": {"columns": "element, height above the wall (Å), shift along x (Å) from the middle of its four cations in the cubic parent", "rows": ["O -8.6 0.601", "O -8.6 0.609", "O -6.1 0.003", "O -6.1 0.003", "O -3.7 0.458", "O -3.7 0.526", "O -1.2 0.047", "O -1.2 -0.052", "O 1.2 -0.047", "O 1.2 0.052", "O 3.7 -0.458", "O 3.7 -0.527", "O 6.1 -0.003", "O 6.1 -0.003", "O 8.6 -0.603", "O 8.6 -0.612"]}, "bonds_and_charges": {"about": "An ion's neighbours are the counter-ions within 1.27 times the mean of its three shortest bonds.", "in_a_domain": {"Zr": {"ions_by_number_of_neighbours": {"7": 4}, "shortest_mean_longest_bond_Å": [2.013, 2.149, 2.222], "least_and_most_Bader_charge": [2.69, 2.69]}, "O": {"least_and_most_Bader_charge": [-1.35, -1.34]}}, "within_2.9_Å_of_the_wall": {"Zr": {"ions_by_number_of_neighbours": {"7": 4, "8": 2}, "shortest_mean_longest_bond_Å": [2.015, 2.185, 2.399], "least_and_most_Bader_charge": [2.69, 2.69]}, "O": {"least_and_most_Bader_charge": [-1.36, -1.34]}}, "the_same_at_the_top_of_the_step": {"Zr": {"ions_by_number_of_neighbours": {"8": 6}, "shortest_mean_longest_bond_Å": [2.04, 2.232, 2.592], "least_and_most_Bader_charge": [2.69, 2.7]}, "O": {"least_and_most_Bader_charge": [-1.36, -1.33]}}}, "step": {"wall's_area_in_the_cell_Å2": 27.1, "images'_energies_meV": [0, 33, 86, 115, 118, 114, 89, 34, 0], "share_of_the_step's_dipole_by_formal_charges": [0.0, 0.13, 0.26, 0.38, 0.51, 0.63, 0.74, 0.87, 1.0], "furthest_move": "O, by 0.77 Å", "order": "The cell's 4 moving rows go one after another.", "field_that_would_tilt_every_image_below_the_start_to_first_order_MV_per_cm": 3.3}}, "in_r²SCAN": {"lattice_Å": {"a": 5.286, "b": 4.92, "c": 5.15}, "tensile_stress_GPa": {"a": -3.5, "b": -10.0, "c": 0.0}, "change_of_polarisation_as_the_wall_passes_by_Berry_phases_µC_per_cm2": 116.6}, "in_PBEsol": {"lattice_Å": {"a": 5.256, "b": 4.899, "c": 5.125}, "tensile_stress_GPa": {"a": -3.6, "b": -9.6, "c": 0.0}, "change_of_polarisation_as_the_wall_passes_by_Berry_phases_µC_per_cm2": 121.6}, "band_edges": {"about": "On the k-mesh, with the potentials lined up in the middles of the domains.", "r²SCAN+rVV10": {"gap_of_a_single_domain_eV": 4.336, "gap_of_the_cell_with_walls_eV": 4.273, "shifts_of_its_valence_and_conduction_edges_eV": [0.08, 0.02]}, "HSE06": {"gap_of_a_single_domain_eV": 5.452, "gap_of_the_cell_with_walls_eV": 5.383, "shifts_of_its_valence_and_conduction_edges_eV": [0.09, 0.02]}}, "structure_in_r²SCAN+rVV10": {"about": "The atoms within 5.5 Å of the plane where the domains were joined, in Å.", "cell": [[5.136, 0.0, 0.0], [0.0, 5.271, 0.0], [0.0, -0.001, 54.261]], "atoms": ["Zr -0.001 0.160 -5.038", "Zr 2.568 2.476 -5.038", "O 1.778 0.754 -4.002", "O 4.347 1.882 -4.002", "O 1.846 3.369 -3.407", "O 4.414 4.538 -3.407", "Zr 0.073 2.760 -2.407", "Zr 2.641 -0.125 -2.407", "O 1.368 1.501 -1.288", "O 3.936 1.135 -1.288", "O 1.268 4.205 -1.176", "O 3.837 3.702 -1.176", "Zr 0.000 0.059 0.012", "Zr 2.568 2.576 0.012", "O 1.200 1.135 1.313", "O 3.768 1.501 1.312", "O 1.299 3.702 1.200", "O 3.867 4.205 1.200", "Zr -0.073 2.761 2.431", "Zr 2.495 -0.125 2.431", "O 0.789 1.882 4.026", "O 3.357 0.754 4.026", "O 0.721 4.538 3.431", "O 3.289 3.369 3.431", "Zr 0.000 0.160 5.063", "Zr 2.568 2.476 5.063"]}, "run_times": ["r²SCAN+rVV10 relaxation of the unit cell in our DFT code, with starts or steps proposed by the learned potential PET-MAD, and its Berry phases, 2 runs (12 atoms): 42 to 179 s each on 8 vCPUs (AMD EPYC, Intel Xeon).", "r²SCAN+rVV10 relaxations and elastic bands of a clean wall in our DFT code, with starts or steps proposed by the learned potential PET-MAD and a rough term for long-range fields (132 atoms): 4,265 s on 16 vCPUs (Intel Xeon).", "r²SCAN+rVV10 single points in our DFT code, with a search for lower electronic states (132 atoms): 977 s on 16 vCPUs (Intel Xeon).", "LDA relaxation of the unit cell in our DFT code, with starts or steps proposed by the learned potential PET-MAD, and its Berry phases, 2 runs (12 atoms): 42 to 48 s each on 8 vCPUs (AMD EPYC).", "LDA single points in our DFT code, with a search for lower electronic states (132 atoms): 128 s on 16 vCPUs (AMD EPYC).", "HSE06 relaxation of the unit cell in our DFT code, with starts or steps proposed by the learned potential PET-MAD, 2 runs (12 atoms): 51 to 54 s each on 8 vCPUs (AMD EPYC).", "HSE06 single points in our DFT code, with a search for lower electronic states (132 atoms): 10,284 s on 32 vCPUs (Intel Xeon).", "r²SCAN relaxation of the unit cell in our DFT code, with starts or steps proposed by the learned potential PET-MAD, and its Berry phases, 2 runs (12 atoms): 49 to 162 s each on 8 vCPUs (AMD EPYC, Intel Xeon).", "r²SCAN relaxations and elastic bands of a clean wall in our DFT code, with starts or steps proposed by the learned potential PET-MAD and a rough term for long-range fields (132 atoms): 3,206 s on 16 vCPUs (Intel Xeon).", "r²SCAN single points in our DFT code, with a search for lower electronic states (132 atoms): 1,270 s on 16 vCPUs (Intel Xeon).", "PBEsol relaxation of the unit cell in our DFT code, with starts or steps proposed by the learned potential PET-MAD, and its Berry phases, 2 runs (12 atoms): 51 to 200 s each on 8 vCPUs (AMD EPYC, Intel Xeon).", "PBEsol relaxations and elastic bands of a clean wall in our DFT code, with starts or steps proposed by the learned potential PET-MAD and a rough term for long-range fields (132 atoms): 7,961 s on 16 vCPUs (Intel Xeon).", "PBEsol single points in our DFT code, with a search for lower electronic states (132 atoms): 282 s on 16 vCPUs (Intel Xeon)."]}